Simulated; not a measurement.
{"formula": "CeHCl5", "space_group": "C2/c", "property": "orbital make-up of the electronic states", "method": {"name": "r²SCAN+rVV10, with Löwdin's projections of the states", "program": "our DFT code", "known_error": "In our tests on 61 crystals, our DFT code and VASP agreed within 0.05 eV on a centre and 1 point on a share nine times in ten, but another choice of orbitals often changes a share by 10 to 60% of itself, and typically moves a centre by 0.1 eV, or by 0.3 for an early metal's d and 0.7 for a metal's p."}, "notes": ["Our DFT code projects the states on free atoms' orbitals, made orthogonal by Löwdin's method, and our own script averages over energy, so counts and shares are approximate.", "A shell's centre is the mean energy of the middle 80% of its filled states, over all its element's atoms, and its marks are the means around their 10% and 90% points. Its count includes its share of the bonds, so a formally empty shell has one too.", "Energies are from the valence-band top, and states are counted down to −12 eV, or −17 for Ce 5d and Cl 3p. A shell may have gaps between its marks, so its centre is a mean and needn't be a level. Weight in a distant band can pull a mark far out, and the centre too.", "The shares of the highest filled and the lowest empty state are means over any states that are degenerate with them. Those within 0.3 eV can differ, since a flatter band nearby can outweigh that state.", "The rest of the states lies in shells that aren't named, such as most elements' outer s, or in no orbital, as between the atoms. Most metals' empty p shells aren't projected on, so their neighbours' counts and shares take in part of that weight.", "The d shell of Ce is wide enough to take in part of the neighbours' states, so its weight in the filled states can be too high.", "These states are calculated without spin–orbit coupling, which would split Ce 4f.", "The remaining notes are on the crystal's structure and ground state.", "The gap of a halide in r²SCAN+rVV10 is typically 25 to 35% too narrow, by our tests."], "structure": {"cell": {"a": 6.794, "b": 12.458, "c": 9.074, "beta": 107.04}, "sites": [["Ce", "4c", 0.25, 0.25, 0], ["H", "4e", 0, 0.1451, 0.25], ["Cl", "4e", 0, 0.6481, 0.25], ["Cl", "8f", 0.0578, 0.1409, 0.4289], ["Cl", "8f", 0.208, 0.401, 0.1699]], "relaxed_in": "r²SCAN+rVV10", "starting_structure": "a calculated one from the Alexandria database"}, "values": {"filled_shells": {"Ce 5d": {"electrons_per_atom": 1.9, "centre_eV": null, "lower_mark_eV": null, "upper_mark_eV": -0.8}, "Ce 4f": {"electrons_per_atom": 1.0, "centre_eV": -0.64, "lower_mark_eV": -1.5, "upper_mark_eV": -0.2}, "H 1s": {"electrons_per_atom": 0.5, "centre_eV": -4.95, "lower_mark_eV": -5.0, "upper_mark_eV": -4.8}, "Cl 3p": {"electrons_per_atom": 5.3, "centre_eV": -1.19, "lower_mark_eV": -2.9, "upper_mark_eV": -0.3}}, "shares_within_0.3_eV_of_the_valence_band_top_percent": {"Cl 3p": 91, "Ce 4f": 6, "Ce 5d": 2, "the rest": 1}, "shares_within_0.3_eV_of_the_conduction_band_bottom_percent": {"Ce 4f": 97, "Cl 3p": 3}, "shares_of_the_highest_filled_state_percent": {"Cl 3p": 96, "Ce 5d": 4}, "shares_of_the_lowest_empty_state_percent": {"Ce 4f": 97, "Cl 3p": 2, "the rest": 1}}, "ground_state": {"method": "r²SCAN+rVV10", "program": "our DFT code", "energy_above_hull_meV_per_atom": 85, "magnetic_order": "none"}, "notes_on_the_results": {"notes": ["Part of Ce 5d lies far down, among the s bands, which pull its lower mark down to −13.5 eV, and can pull its centre too, which comes out at −3.53 eV, so neither is given as a value."]}, "run_times": {"this_property": ["Our DFT code, r²SCAN+rVV10 single point with density of states (14 atoms, 75 k-points, 700-point k-mesh for the density of states): 61 s on 16 vCPUs (Intel Xeon)."]}}